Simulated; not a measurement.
{"material": "amorphous H₃₀B₂₉N₂₁Si₂₀ at 1.978 g/cm³", "nominal_atomic_percent": {"B": 29.0, "H": 30.0, "N": 21.0, "Si": 20.0}, "how_its_cells_were_made": "Learned potentials (NEPs) cooled 6 melts of about 127 atoms (starting temperature 3000 to 3500 K) at 6.6 to 120 K/ps, at the stated density. Of several coolings of each, the amorphous one of lowest energy was annealed by the learned potential PET-MAD. The amorphous ones were 3 from NEP89 and 1 from the NEP fitted to PBEsol. VASP, in r²SCAN+rVV10 without spin, then relaxed each glass's atoms at 0 K. Springs hindered gas molecules from forming while it was hot. The density is an input. So fast a quench leaves far more dangling bonds than a real film has, and the composition may really crystallise or unmix.", "cells": 3, "density": {"method": "It's an input.", "g_per_cm3": 1.98}, "pressure": {"method": "The static pressure at that density, in r²SCAN+rVV10 by our DFT code.", "known_error": "It was within 1.5 GPa of VASP's in 19 films. It depends on the quench, and isn't a prediction of a deposited film's stress.", "gpa": 1.3}, "thermal_conductivity": {"method": "Calculated by the harmonic theory of Allen and Feldman, in r²SCAN+rVV10 without spin, by our plane-wave PAW DFT code. That relaxed each cell's atoms again at its volume, to 0.003 eV/Å, and found its force constants by perturbation theory, at 500 eV and the k-point (¼, ¼, ¼). They were interpolated to 4×4×4 wavevectors, with the long-ranged forces of the Born charges. A mode's diffusivity sums its couplings to the others by the heat flux, and we gave that sum's delta function a Gaussian's standard deviation of 1.8 meV, which is four spacings of the lower half of the modes. The modes have Bose–Einstein statistics, and the structure is frozen at every temperature. Anharmonicity, the long free paths of sound waves, any electrons' heat and a film's interfaces are left out.", "known_error": "It failed its check, and can read far too low. For 17 films of silicon nitride, silicon and carbon at room temperature, it gave a median 0.7 of the measured value, and 0.4 to 1.0 for eight in ten. It told them apart no better than one constant does. Hydrogenated silicon came out at a third of the measured value, and a bulk diamond-like carbon at under a tenth. Three carbon films read 0.8 to 1.5 at room temperature, and 0.4 to 0.9 at 100 K.", "numerical_tests": "In tests on ten networks' cells, more k-points moved the value at 300 K by 1% or less, and the Born charges' forces by up to 3%. Twice the atoms raised silicon's by 11%. VASP's force constants, with our own sum, agreed within about 1% in one cell.", "at_300_k_w_per_m_k": 0.709, "its_standard_error_over_the_cells": 0.009, "by_cell_at_300_k_w_per_m_k": {"1": 0.703, "2": 0.698, "3": 0.726}, "thermal_diffusivity_at_300_k_mm2_per_s": 0.373, "by_temperature_w_per_m_k": {"100 K": 0.335, "150 K": 0.478, "200 K": 0.579, "250 K": 0.653, "300 K": 0.709, "400 K": 0.784, "500 K": 0.83, "600 K": 0.861}}, "minimum_thermal_conductivity": {"method": "Cahill and Pohl's formula, for comparison, with the speeds of sound from Voigt's averages of VASP's r²SCAN+rVV10 elastic constants. For those a learned potential proposed how the ions follow a strain.", "known_error": "For 17 films, the value at 300 K was a median 0.75 of the measured one, and 0.55 to 1.5 for eight in ten. It told them apart no better than one constant does.", "longitudinal_and_transverse_speeds_km_per_s": [7.79, 4.43], "at_300_k_w_per_m_k": 1.5, "at_high_temperature_w_per_m_k": 2.0}, "thermodynamics": {"method": "Our harmonic sums over the same r²SCAN+rVV10 modes of our DFT code, at constant volume.", "known_error": "They weren't checked against measurements. They leave out anharmonicity, expansion, the glass transition and the configurational entropy.", "heat_capacity_j_per_g_k": {"100 K": 0.262, "150 K": 0.451, "200 K": 0.637, "250 K": 0.809, "300 K": 0.962, "400 K": 1.21, "500 K": 1.38, "600 K": 1.51}, "vibrational_entropy_at_300_k_j_per_k_and_mole_of_atoms": 9.17, "zero_point_energy_mev_per_atom": 155.0}, "vibrations": {"method": "Our sums over the same harmonic r²SCAN+rVV10 modes and Allen–Feldman diffusivities of our DFT code, with the cells pooled. A participation ratio is 1 where all atoms share a mode's energy equally.", "known_error": "They weren't checked against measurements. In four cells of various glasses, VASP's wavenumbers agreed within about 5 cm⁻¹ (root mean square). So small a cell describes the lowest band poorly, and overstates a localised mode's participation ratio.", "columns": ["per cent of the modes", "their mean diffusivity in mm²/s", "per cent of the conductivity at 300 K", "their mean participation ratio at Γ", "per cent of the infrared intensity at Γ, by the Born charges of every cell"], "by_wavenumber_per_cm": {"0 to 200": [9.9, 0.765, 42.4, 0.28, 0.8], "200 to 400": [16.5, 0.442, 36.0, 0.31, 3.1], "400 to 600": [16.2, 0.231, 14.0, 0.27, 6.4], "600 to 800": [15.5, 0.117, 4.5, 0.21, 11.7], "800 to 1000": [16.0, 0.092, 2.3, 0.16, 19.2], "1000 to 1200": [9.0, 0.062, 0.5, 0.1, 16.2], "1200 to 1400": [5.9, 0.093, 0.3, 0.08, 24.0], "1400 to 1600": [1.0, 0.089, 0.0, 0.05, 3.4], "1600 to 1800": [0.1, 0.004, 0.0, 0.01, 0.6], "1800 to 2000": [0.4, 0.01, 0.0, 0.01, 1.9], "2000 to 2200": [1.1, 0.003, 0.0, 0.01, 1.9], "2200 to 2400": [2.8, 0.003, 0.0, 0.01, 4.1], "2400 to 2600": [2.3, 0.003, 0.0, 0.01, 3.7], "2600 to 2800": [2.3, 0.002, 0.0, 0.01, 1.8], "3000 to 3200": [0.1, 0.0, 0.0, 0.01, 0.1], "3200 to 3400": [0.1, 0.0, 0.0, 0.01, 0.3], "3400 to 3600": [0.7, 0.0, 0.0, 0.01, 0.8], "3600 to 3800": [0.1, 0.0, 0.0, 0.01, 0.1]}}, "dielectric_response": {"method": "Perturbation theory in r²SCAN+rVV10 by our DFT code, on a shifted 2×2×2 mesh, with the ions' part from the harmonic modes at Γ. One soft mode can dominate that part in a cell, so these are medians over every cell.", "known_error": "These weren't checked against measurements, and defect levels in a quenched cell's gap can inflate them. In 16 cells the electronic constant was a median 7% above that of a method in VASP, and the static one 11%.", "electronic_dielectric_constant": 6.0, "static_dielectric_constant": 8.75, "mean_born_charges_e": {"B": 0.88, "H": -0.32, "N": -2.37, "Si": 1.69}}, "notes_on_the_results": {"remarks": ["2 of the 6 melts ended with crystallites or stacked layers, and are left out.", "One melt gave no relaxation. The relaxation stalled."]}, "run_times": ["r²SCAN+rVV10 relaxation, perturbation theory with a field and Allen–Feldman sums in our DFT code, 3 runs (125 to 128 atoms): 708 to 755 s each on 16 vCPUs (AMD EPYC)."]}